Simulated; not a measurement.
{"formula": "Ga2SiS", "space_group": "I-42d", "property": "electronic permittivity and Born charges", "method": {"name": "HSE06 perturbation theory, with the ions held, on the structure from r²SCAN", "program": "dft", "known_error": "In our tests of HSE06 on 19 crystals without moments, the electronic permittivity was typically 2% from the measured one, and at worst 35% too low."}, "notes": ["Those differ slightly, which adds to the error of any difference between the runs, and can by itself fail a check.", "The indices and the reflectance, at normal incidence, hold well below the gap and above the vibrations, and the polarisability is by Clausius and Mossotti's relation. A single permittivity is a mean over directions, and the single index and the reflectance follow from the mean electronic permittivity. The principal indices are listed lowest first, and the birefringence is their spread.", "Tensors have x along a and y in the plane of a and b, and a Born tensor is that of the atom at its site's listed position, with a row for each direction of the field.", "The structure's stability wasn't tested in HSE06.", "The remaining notes are on the crystal's structure and ground state.", "The gap in r²SCAN is typically 20 to 30% too narrow, by our tests."], "values": {"electronic_permittivity": 9.54, "refractive_index": 3.09, "principal_refractive_indices": [3.054, 3.054, 3.158], "birefringence": 0.104, "reflectance_below_the_gap": 0.261, "electronic_polarisability_Å3_per_formula_unit": 15.2, "electronic_permittivity_tensor": [[9.33, 0, 0], [0, 9.33, 0], [0, 0, 9.97]], "born_charges_e": [{"site": "Ga", "mean": 2.1, "tensor": [[2.14, 0, 0], [0, 2.09, -0.3], [0, -0.14, 2.07]]}, {"site": "Si", "mean": -1.11, "tensor": [[-1.13, -0.04, 0], [0.04, -1.13, 0], [0, 0, -1.06]]}, {"site": "S", "mean": -3.09, "tensor": [[-3.1, -0.09, 0], [0.09, -3.1, 0], [0, 0, -3.08]]}]}, "structure": {"cell": {"a": 5.536, "c": 11.236}, "sites": [["Ga", "8d", 0.2392, 0.25, 0.125], ["Si", "4a", 0, 0, 0], ["S", "4b", 0, 0, 0.5]], "relaxed_in": "r²SCAN", "starting_structure": "a calculated one from the Alexandria database"}, "ground_state": {"method": "r²SCAN", "program": "dft", "energy_above_hull_meV_per_atom": 51, "magnetic_order": "none"}, "notes_on_the_results": {"notes": ["The field's first k-mesh was too coarse, so HSE06's response is from a finer one."]}, "run_times": {"this_property": ["HSE06 single point (8 atoms, 32 k-points): 11 s on 16 vCPUs (AMD EPYC).", "HSE06 DFPT permittivity and Born charges with their ground state (8 atoms, 32 k-points): 5.7 min on 16 vCPUs (AMD EPYC).", "HSE06 DFPT permittivity and Born charges with their ground state (8 atoms, 5×5×5 k-mesh, 6×6×6 k-mesh for the field's response in a reduced basis, 10×10×10 k-mesh for the sum of the electric susceptibility, 3×3×3 k-mesh for the exact exchange in that response): 11 min on 32 vCPUs (Intel Xeon).", "r²SCAN DFPT permittivity and Born charges with their ground state (8 atoms, 32 k-points): 64 s on 4 vCPUs (AMD EPYC).", "r²SCAN DFPT permittivity and Born charges with their ground state (8 atoms, 5×5×5 k-mesh, 9×9×9 k-mesh for the density and further k-points of its own for the field's response): 36 s on 16 vCPUs (AMD EPYC).", "Together these used 7.5 vCPU-hours."]}}